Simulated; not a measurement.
{"formula": "HfTi2NiIr2Al3", "space_group": "Amm2", "property": "optical response and colour of a metal", "method": {"name": "r²SCAN", "program": "dft", "known_error": "In our tests on 21 metals, its reflectance near 633 nm missed the measured one by 4 percentage points in the median, but by 19 to 28 in copper, TiN and AuAl₂, and in an earlier test by 38 in VN."}, "notes": ["The spectrum is that of independent particles, without local fields or spin–orbit coupling. The free electrons' damping isn't calculated, but taken as 0.1 eV. The transitions between bands are smeared by 0.1 eV, and their lifetimes, which would smooth peaks and dips, are left out.", "A reflectance is a flat surface's at normal incidence, and the colour is that of its mirror reflection in daylight. They and ε are means over polarisations. The film is free-standing and has that mean ε, and the sunlight is AM1.5G. The sphere is far smaller than the wavelength, and a value for a range is a mean over photon energy.", "The lowest plasmon is taken as the first energy at which ε₁ rises through zero with an ε₂ under 2, or under 5 if that zero is sharp. The strongest peak of energy loss can lie far higher. Over 8 eV ε₁ often grazes zero, so the plasmon can be many eV wide, and another zero could have counted. Its energy hasn't been tested against measurement."], "structure": {"cell": {"a": 3.092, "b": 12.489, "c": 7.13}, "sites": [["Hf", "2a", 0, 0, 0], ["Ti", "4d", 0, 0.1958, 0.4095], ["Ni", "2a", 0, 0, 0.6094], ["Ir", "4e", 0.5, 0.1702, 0.1095], ["Al", "2b", 0.5, 0, 0.3525], ["Al", "4e", 0.5, 0.133, 0.733]], "relaxed_in": "r²SCAN", "starting_structure": "a calculated one from the Open Quantum Materials Database"}, "values": {"unscreened_plasma_energy_of_free_electrons_eV": 1.47, "least_unscreened_plasma_energy_over_polarisations_eV": 0.68, "polarisation_of_plasmon_and_onset": "along a", "lowest_plasmon_eV": 17.47, "interband_onset_eV": null, "reflectance_percent": {"450 nm": 51, "550 nm": 53, "633 nm": 57, "650 nm": 57}, "permittivity_at_633_nm": {"ε1": 2.8, "ε2": 26}, "interband_ε2": {"0.5 eV": 10, "0.75 eV": 20, "1 eV": 38, "1.25 eV": 50, "1.5 eV": 40, "2 eV": 25, "3 eV": 21, "5 eV": 9.9}, "colour_CIELAB": {"L*": 78, "a*": 2, "b*": 2, "C*": 3}, "sunlight_absorbed_by_an_opaque_piece_percent": 43, "daylight_through_a_10_nm_film_percent": 20, "width_of_hyperbolic_range_eV": 0.0, "absorption_of_a_small_sphere_in_water_um2_per_um3": {"400 to 700 nm": 11, "700 to 1350 nm": 2.9}, "mean_interband_ε2_from_800_to_2500_nm": 34}, "ground_state": {"method": "r²SCAN", "program": "dft", "energy_above_hull_meV_per_atom": 31, "magnetic_order": "none"}, "notes_on_the_results": {"notes": ["The free electrons' plasma energy is 1.47 eV (2.3 along a, 0.7 along b and 0.9 along c). The plasmon is given for light polarised along a, where the crystal conducts best. That polarisation's ε₁ first rises through zero at 0.32 eV, but with an ε₂ of 21 that is too damped to count as a plasmon. The lowest zero that is sharp, or has little loss, is the plasmon at 17.47 eV.", "Up to 8 eV, the mean ε₂ of the transitions between bands has a local peak of 53 at 1.2 eV. For light polarised along a, the ε₂ of the transitions between bands is already over 1 at 0.3 eV, the lowest energy that is looked at, so no onset is given. A clear window, in which it stays under 1 just above the plasmon, is looked for only where the plasmon lies under 5 eV.", "At 633 nm, by axis, ε is −0.87 + 23i along a, 5.8 + 29i along b and 3.6 + 26i along c.", "The absorption of a small sphere of it in water has no strong, clear peak between 0.5 and 5 eV, but rises to 52 μm² per μm³ by 5 eV. The sphere's plasmon needs ε₁ near −3.5 and a small ε₂.", "From 2.30 eV to 3.58 eV, ε₁ is negative for one polarisation and positive for another, and that is the widest of several such stretches. But to count as hyperbolic it has to be larger in size than ε₂ in both, and no such range is 0.05 eV wide. Within that stretch it comes nearest at 3.32 eV, where ε is −4.1 + 19i along a, 3.5 + 14i along b and 1.3 + 18i along c."]}, "run_times": {"this_property": ["r²SCAN single point with independent-particle optics (9 atoms, 440 k-points, 220-point k-mesh for the optics, 129 bands, k·p interpolation between the k-points): 1.8 min on 4 vCPUs (AMD EPYC)."]}}